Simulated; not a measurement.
{"formula": "Tl2SrNpBr8", "space_group": "P2/m", "property": "effective masses", "method": {"name": "r²SCAN+rVV10 without spin–orbit coupling or phonons, as the bare bands' conductivity masses, averaged over each edge's carriers at 300 K", "program": "The DFT code and BoltzTraP2 26.3.1"}, "notes": ["A carrier's mass is the harmonic mean over directions.", "The distance to the next band is the least at one k-point, among the states within 0.1 eV of the edge.", "A density-of-states mass is that of one band with both spins which would hold as many carriers.", "The moments are held in their order, which a real crystal may have lost at 300 K. Another order, even of nearly the same energy, can halve or double a heavy mass.", "In reality an actinide's 5f bands are much changed by spin–orbit coupling and by correlation, which are left out, so the figures for any edge that is made of them are only a rough guide.", "Coordinates of k are in the reciprocal axes of the conventional cell.", "The remaining notes are on the crystal's structure and ground state.", "A partly filled 5f shell has several states in r²SCAN, and a calculation can end in one that is up to 0.1 eV per atom above the lowest, with another gap and another ranking of the magnetic orders.", "The ground state's moments on neptunium are the spins alone, without the orbital moments that spin–orbit coupling brings. The real moments on neptunium, and their order, may be quite different, or they may vanish.", "r²SCAN puts the filled 5f levels of neptunium too high and the empty ones too low, so the real gap may be much wider than r²SCAN's, as it was by 1.5 to 2 eV in our tests of three dioxides. The ground state leaves out spin–orbit coupling, which may narrow its gap.", "r²SCAN+rVV10 can choose the wrong magnetic order, or give one to a crystal that really has none."], "caution": "Some of these results are doubtful; see the notes after them.", "values": {"electron_mass_mₑ": 17, "electron_masses_by_direction_mₑ": {"along b": 12, "at 20° from the normal to the ab plane": 16, "at 20° from a": 32}, "electron_density_of_states_mass_mₑ": 10, "effective_density_of_conduction_states_at_300_K_per_cm3": 8e+20, "conduction_bottom_at": "zone-boundary point k = (0, 0.5, 0.5)", "distance_to_the_next_conduction_band_of_its_spin_eV": 0.0, "distance_to_the_conduction_bottom_of_the_other_spin_eV": 0.64, "hole_mass_mₑ": 3.8, "hole_masses_by_direction_mₑ": {"at 10° from [10−1]": 3.1, "at 16° from [101]": 3.8, "along b": 5.3}, "hole_density_of_states_mass_mₑ": 3.1, "effective_density_of_valence_states_at_300_K_per_cm3": 1.4e+20, "valence_top_at": "zone-boundary point k = (0.5, 0.5, 0)", "distance_to_the_next_valence_band_of_its_spin_eV": 0.02, "distance_to_the_valence_top_of_the_other_spin_eV": 0.01}, "structure": {"cell": {"a": 7.501, "b": 8.958, "c": 6.787, "beta": 94.46}, "sites": [["Tl", "2i", 0, 0.2498, 0], ["Sr", "1g", 0.5, 0, 0.5], ["Np", "1h", 0.5, 0.5, 0.5], ["Br", "2m", 0.2714, 0, 0.1216], ["Br", "2n", 0.3106, 0.5, 0.1441], ["Br", "4o", 0.2732, 0.2737, 0.6191]], "relaxed_in": "r²SCAN+rVV10", "starting_structure": "a calculated one from the Alexandria database"}, "ground_state": {"method": "r²SCAN+rVV10", "program": "dft", "energy_above_hull_meV_per_atom": 88, "magnetic_order": "ferromagnetic", "kind_of_order_is_decided_in_this_method": false}, "notes_on_the_results": {"notes": ["HSE06 puts the conduction bottom at zone-boundary point k = (0.5, 0, −0.5), so the electrons' masses may differ from these.", "The remaining notes are on the crystal's structure and ground state.", "The magnetic order is undecided, since the lowest states are too close to rank with confidence.", "The magnetic order is in doubt, since the runs that ranked the orders may have filled the orbitals differently."], "on_the_method": {"known_error": "We have no test on magnets or on bands as narrow as its electrons' and holes', whose masses depend strongly on the functional, and whose real carriers often hop as small polarons."}}, "run_times": {"this_property": ["r²SCAN+rVV10 single point with band energies, 5 runs (12 atoms, 90 k-points, spin-polarised): from 84 s to 2.8 min (both of those: bands at 320 k-points) on 16 vCPUs, summing to 10 min.", "BoltzTraP2, band interpolation and Boltzmann transport (12 atoms, 10 bands, 349 irreducible k-points): 4 s on 4 vCPUs (Intel Xeon).", "Together these used 2.7 vCPU-hours."]}}